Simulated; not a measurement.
{"formula": "CsTlPu2Cl8", "space_group": "P2/m", "property": "relaxed structure and formation energy", "method": {"name": "r²SCAN+rVV10", "program": "dft", "known_error": "On compounds of Pa to Cm in our tests, with or without rVV10, it missed over 50 measured formation enthalpies by 0.07 to 0.08 eV per atom and 147 volumes by 2.2% on average."}, "notes": ["A learned potential took the relaxation's first steps, and DFT finished it. No distortion of lower symmetry was looked for, except any that an order of spins or orbitals brings, so the crystal may be unstable against one.", "The values with spin–orbit coupling rest on a further run, with no atom moved and the spins started along c. All the others leave it out. With Pa to Cm we haven't tested the coupling's effect on the formation energy against measurement, and it can differ much between functionals and between programs.", "The hull is built from a list of measured and predicted phases of these elements, in the same method. Most of those were relaxed by a learned potential and then loosely by DFT, which in a few left the potential's cell as it was.", "In our tests the cohesive energies of Th to Cm missed by up to 1 eV per atom.", "Without spin–orbit coupling, which lowers free atoms of Tl, Pb, Bi and Po, the cohesive energy is too high.", "The density takes Pu's mass number as 244.", "A label such as Cl1 counts that element's sites, in the structure's order.", "The formation energy is relative to bcc Cs, hcp Tl, distorted δ-Pu (not its usual form, antiferromagnetic in r²SCAN+rVV10, unlike the real metal) and Cl₂ molecules.", "Our list of phases has no other structure of this formula, so none was compared.", "A partly filled 5f shell has several states in r²SCAN, and a calculation can end in one that is up to 0.1 eV per atom above the lowest, with another gap and another ranking of the magnetic orders.", "The moments on plutonium are the spins alone, without the orbital moment, which opposes the spin and is usually as large or larger. The real moments on plutonium, and their order, may be quite different, or they may vanish. With five 5f electrons plutonium's real moment is about 1 μB at most, and with six it is zero, so a larger spin here doesn't mean a larger real moment.", "Plutonium has no stable isotope, so this crystal is radioactive.", "With spin–orbit coupling a gap in r²SCAN+rVV10 is usually too narrow, so it needn't be nearer the real one than the gap without.", "r²SCAN+rVV10 can choose the wrong magnetic order, or give one to a crystal that really has none."], "values": {"formation_energy_eV_per_atom": -2.191, "energy_above_hull_meV_per_atom": 104, "cohesive_energy_eV_per_atom": 3.94, "band_gap_eV": 1.1, "gap_is_direct": true, "least_direct_gap_eV": 1.1, "density_g_per_cm3": 4.53, "volume_Å3_per_atom": 33.88, "magnetic_order": "antiferromagnetic", "kind_of_order_is_decided_in_this_method": true, "net_moment_μB_per_formula_unit": 0.0, "formation_energy_with_spin_orbit_eV_per_atom": -2.156, "band_gap_with_spin_orbit_eV": 0.89, "dimensions_of_bonding": 3, "is_polar": false, "nearest_neighbours_Å": {"Pu–Cl": 2.66, "Tl–Cl": 3.18, "Cs–Cl": 3.35}, "neighbours": {"Cs": "6 Cl (4 at 3.35 and 2 at 3.39 Å) [CsCl₆ octahedron, angles 76 to 104°]", "Tl": "6 Cl (4 at 3.18 and 2 at 3.29 Å) [TlCl₆ octahedron, angles 76 to 104°]", "Pu": "6 Cl (2 at 2.66 and 4 at 2.77 Å) [PuCl₆ octahedron, angles 76 to 101°]", "Cl1": "2 Pu at 2.77 Å (104° apart) and 1 Cs at 3.39 Å", "Cl2": "2 Pu at 2.77 Å (99° apart) and 1 Tl at 3.29 Å", "Cl3": "1 Pu at 2.66 Å, 1 Tl at 3.18 Å and 1 Cs at 3.35 Å"}, "lowest_mixture_of_other_formulas": [{"formula": "PuCl3", "space_group": "P6_3/m", "share_of_atoms": 0.389, "formation_energy_eV_per_atom": -2.514, "structure_is_from": "the Materials Project"}, {"formula": "Tl2PuCl5", "space_group": "Pnma", "share_of_atoms": 0.333, "formation_energy_eV_per_atom": -1.904, "structure_is_from": "Alexandria"}, {"formula": "Cs3PuCl6", "space_group": "C2/c", "share_of_atoms": 0.278, "formation_energy_eV_per_atom": -2.456, "structure_is_by_analogy": true}], "energy_above_that_mixture_meV_per_atom": 104}, "structure": {"cell": {"a": 5.941, "b": 8.58, "c": 7.98, "beta": 88.03}, "sites": [["Cs", "1a", 0, 0, 0], ["Tl", "1b", 0, 0.5, 0], ["Pu", "2l", 0.5, 0.2537, 0.5], ["Cl", "2m", 0.2474, 0, 0.6108], ["Cl", "2n", 0.2419, 0.5, 0.6228], ["Cl", "4o", 0.2951, 0.2647, 0.2092]], "relaxed_in": "r²SCAN+rVV10", "before_relaxation": {"source": "a calculated one from the Alexandria database", "space_group": "P2/m", "cell": {"a": 6.863, "b": 8.627, "c": 7.595, "beta": 91.81}, "sites": [["Cs", "1a", 0, 0, 0], ["Tl", "1b", 0, 0.5, 0], ["Pu", "2l", 0.5, 0.2534, 0.5], ["Cl", "2m", 0.2855, 0, 0.6155], ["Cl", "2n", 0.2821, 0.5, 0.6244], ["Cl", "4o", 0.2891, 0.2646, 0.201]]}}, "notes_on_the_results": {"notes": ["Through its 6 Cl, Tl shares corners with 8 Pu. Through its 6 Cl, Pu shares edges with 2 Pu, and corners with 4 Tl. That count leaves out Cs.", "The band gap is direct, at Γ. The valence bands are as high at the zone-boundary point k = (0, 0.5, 0), to within 0.01 eV. The conduction bands are as low at the zone-boundary point k = (0.5, 0, 0.5), to within 0.01 eV. r²SCAN puts the filled 5f levels of plutonium too high and the empty ones too low, so the real gap may be much wider than r²SCAN's, as it was by 1.5 to 2 eV in our tests of three dioxides. Here k is in the reciprocal axes of the conventional cell.", "Spin–orbit coupling changes the gap by at most a third, and on average narrows the direct gaps by under a third of the least one, so the bands are taken not to be inverted by it.", "A run with spin–orbit coupling can settle in several states, so it was started both afresh and from the saved density of a run without the coupling. The start from the density gives the values with the coupling, since it ended 38 meV per Pu atom below the fresh start, which had a gap of 0.88 eV. These starts can't rule out a still lower state. Each run that read the density was on the DFT code, and its time includes a repeat of the run that saved it."]}, "run_times": {"relaxation_and_ground_state": ["The learned potential PET-OMat, first guess at the structure, which DFT may not use (12 atoms): 8 s on 4 vCPUs (AMD EPYC).", "r²SCAN+rVV10 single point (12 atoms, 24 k-points, spin-polarised): 78 s on 4 vCPUs (Intel Xeon).", "r²SCAN+rVV10 single point, 30 runs (spin-polarised): from 22 s (12 atoms, 72 k-points, light settings) to 84 s (24 atoms, 30 k-points, light settings) on 16 vCPUs, summing to 22 min.", "r²SCAN+rVV10 relaxation, 2 runs (12 atoms, spin-polarised): 63 s (54 k-points, 2 steps) and 9.8 min (48 k-points, 18 steps) on 16 vCPUs (Intel Xeon).", "r²SCAN+rVV10 single point with band energies, 3 runs (12 atoms, spin-polarised): from 35 s (16 k-points, bands at 13 k-points) to 2.5 min (112 k-points, bands at 69 k-points) on 16 vCPUs (Intel Xeon), summing to 5.3 min.", "r²SCAN+rVV10+SOC single point with band energies, 2 runs (12 atoms, 16 k-points): 5.7 min (bands at 13 k-points) and 13 min (with a search for the band edges over many further k-points) on 16 vCPUs (Intel Xeon).", "r²SCAN+rVV10+SOC single point with band energies, 2 runs (12 atoms, 16 k-points): 14 min (bands at 13 k-points) and 41 min (with a search for the band edges over many further k-points) on 4 vCPUs (Intel Xeon).", "Together these used 19 vCPU-hours."]}}